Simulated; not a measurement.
{"material": "amorphous As₂₉Sb₁₀In₉Se₅₂", "nominal_atomic_percent": {"As": 29.0, "In": 9.0, "Sb": 10.0, "Se": 52.0}, "how_its_cells_were_made": "A learned potential (a NEP) cooled 6 melts of about 100 atoms (starting temperature 1200 K) at 0.7 K/ps, under 0.3 GPa, and another, PET-MAD, annealed them. VASP, in r²SCAN+rVV10 without spin, then relaxed each glass's atoms and volume at 0 K. The melts were cooled under a load, which was chosen to bring six trial glasses near their measured densities. So fast a quench leaves more disorder than a real glass has, and the composition may really crystallise or unmix.", "cell": "Number 5 of 6. One cell's values scatter about the glass's.", "atoms_in_the_cell": {"As": 29, "In": 9, "Sb": 10, "Se": 52}, "structure": {"method": "A learned potential's quench, last relaxed in r²SCAN+rVV10 by our DFT code.", "cubic_cell_side_angstrom": 14.334, "positions_angstrom": {"As": [[2.24, 13.73, 0.55], [14.12, 11.65, 9.52], [12.71, 7.98, 11.21], [0.62, 8.88, 10.55], [5.18, 7.9, 7.75], [0.9, 1.51, 3.28], [4.82, 11.75, 10.11], [4.85, 0.3, 6.55], [9.31, 6.91, 11.04], [1.6, 9.56, 12.72], [10.87, 4.84, 2.13], [2.95, 8.99, 8.16], [3.19, 7.59, 12.61], [0.01, 8.22, 14.06], [1.77, 2.54, 7.16], [10.46, 1.36, 11.83], [11.36, 9.59, 9.79], [10.96, 3.43, 13.09], [9.23, 8.5, 9.11], [4.93, 3.43, 12.77], [7.04, 5.97, 10.57], [1.68, 12.85, 8.37], [11.39, 2.28, 8.21], [7.46, 3.55, 12.56], [1.89, 6.71, 10.63], [11.54, 9.84, 4.15], [12.72, 10.41, 7.86], [13.99, 3.67, 3.79], [11.21, 12.46, 7.86]], "In": [[1.12, 6.28, 6.5], [13.61, 7.14, 2.89], [13.21, 0.78, 0.13], [8.56, 14.16, 0.3], [13.66, 4.59, 9.63], [7.94, 8.57, 5.19], [7.01, 0.19, 3.47], [8.12, 1.73, 6.61], [8.62, 10.96, 2.06]], "Sb": [[4.57, 9.82, 2.93], [3.81, 0.98, 10.27], [5.2, 12.43, 0.19], [5.3, 3.66, 4.73], [8.05, 10.26, 10.8], [13.65, 12.18, 2.4], [13.83, 11.77, 5.29], [9.65, 5.78, 7.28], [7.53, 4.33, 0.83], [4.36, 6.39, 1.64]], "Se": [[6.97, 13.58, 5.93], [10.4, 3.44, 6.29], [8.35, 6.06, 5.05], [10.46, 11.4, 11.02], [10.95, 13.94, 13.47], [7.05, 8.93, 2.69], [2.16, 8.65, 5.95], [0.68, 2.39, 9.26], [4.39, 1.05, 12.75], [6.29, 9.77, 6.8], [12.01, 7.6, 4.85], [1.81, 12.7, 2.7], [1.67, 1.77, 1.01], [9.35, 13.36, 2.78], [3.55, 11.35, 7.81], [7.38, 5.03, 8.41], [9.7, 10.42, 5.53], [6.14, 6.31, 14.11], [4.34, 3.88, 2.24], [5.23, 12.36, 2.81], [1.21, 5.56, 3.89], [11.82, 13.33, 5.68], [7.76, 2.67, 4.13], [4.17, 1.33, 4.41], [11.07, 4.0, 9.87], [6.27, 0.82, 1.08], [12.99, 0.6, 2.77], [5.93, 13.76, 9.51], [8.02, 1.21, 12.2], [9.52, 0.81, 8.57], [9.4, 6.14, 0.78], [12.76, 13.67, 9.28], [5.78, 8.1, 10.08], [0.38, 9.29, 1.9], [1.29, 13.5, 6.12], [12.31, 9.24, 13.21], [0.31, 5.46, 11.88], [7.73, 11.65, 13.96], [12.91, 5.46, 1.04], [13.25, 2.75, 12.85], [10.75, 9.51, 1.89], [5.71, 2.31, 7.53], [2.99, 4.63, 7.18], [13.43, 6.58, 8.01], [10.46, 2.67, 1.02], [13.96, 3.0, 6.09], [3.09, 12.58, 11.4], [4.21, 9.92, 0.41], [4.45, 3.67, 10.46], [0.32, 13.06, 13.67], [8.52, 8.51, 12.66], [2.36, 6.11, 0.01]]}}, "density": {"method": "The volume that VASP's r²SCAN+rVV10 gave after the learned potential's quench.", "known_error": "It was about 4% under the measured density in 32 chalcogenide glasses and films.", "g_per_cm3": 4.81}, "thermal_conductivity": {"method": "Calculated by the harmonic theory of Allen and Feldman, in r²SCAN+rVV10 without spin, by our plane-wave PAW DFT code. That relaxed the cell's atoms again at its volume, to 0.003 eV/Å, and found its force constants by perturbation theory, at 300 eV and Γ. They were interpolated to 4×4×4 wavevectors, with the long-ranged forces of the Born charges. A mode's diffusivity sums its couplings to the others by the heat flux, and we gave that sum's delta function a Gaussian's standard deviation of 0.39 meV, which is four spacings of the lower half of the modes. The modes have Bose–Einstein statistics, and the structure is frozen at every temperature. Anharmonicity, the long free paths of sound waves, any electrons' heat and a film's interfaces are left out.", "known_error": "It usually reads low, and it failed its check on changes. For about 35 chalcogenide glasses and films at room temperature, it gave a median of about 0.75 of the measured value, and 0.6 to 1.15 for eight in ten. Most bulk selenides read about 0.7, as did Ge₂Sb₂Te₅, the best-measured film, while one laboratory's films and two Te-rich glasses mostly read high. It followed the changes among bulk Ge–Ga–Se glasses, but among like tellurides it did worse than assuming none. Other temperatures are unchecked, and many such glasses soften or crystallise below 600 K.", "at_300_k_w_per_m_k": 0.145, "along_x_y_and_z_at_300_k_w_per_m_k": [0.149, 0.139, 0.145], "by_temperature_w_per_m_k": {"100 K": 0.13, "150 K": 0.138, "200 K": 0.142, "250 K": 0.144, "300 K": 0.145, "400 K": 0.146, "500 K": 0.146, "600 K": 0.146}}, "dielectric_response": {"method": "Perturbation theory in r²SCAN+rVV10 by our DFT code, on one shifted k-point, with the ions' part from the harmonic modes at Γ. One soft mode can dominate that part in a cell.", "known_error": "These weren't checked against measurements, and defect levels in a quenched cell's gap can inflate them. In 99 chalcogenide cells the electronic constant was a median 6% above that of a method in VASP, and the static one 9%.", "electronic_dielectric_constant": 8.79, "static_dielectric_constant": 15.2, "mean_born_charges_e": {"As": 1.08, "In": 2.98, "Sb": 2.69, "Se": -1.64}}, "run_times": ["r²SCAN+rVV10 relaxation, perturbation theory with a field and Allen–Feldman sums in our DFT code (100 atoms): 1,191 s on 16 vCPUs (AMD EPYC)."]}